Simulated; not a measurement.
{"material": "amorphous SiO₂/largely crystalline HfO₂ with an oxide layer of 50% Ba and 50% Ta", "family": "dipole layers between amorphous silica and largely crystalline hafnia", "design": {"dopant": "Ta", "codopant": "Ba", "share": 50}, "added_cations_1e14_per_cm2": {"Ba": 3.63, "Ta": 3.63}, "method": "Learned potentials made this structure. NEP89 quenched the two films, and PET-MAD relaxed them, and then, with every mass set to 25 u, melted the middle of the stack at 5000 K, held it at 3200 K for 4.5 ps, cooled it to 1400 K in 9 ps and then to 100 K, and relaxed it. r²SCAN at 500 eV (PAW, Γ point, dipole correction) then relaxed it for up to 12 steps, towards 0.12 eV/Å. Atoms tagged 0 stayed where the potentials put them, and those tagged 2 moved as one body. The undoped stacks' and crystalline oxides' values were calculated beforehand in the DFT code, with the same PAW files. A threshold shift is the vacuum step of a blank, which is the same stack with a layer of HfO₂, less this stack's.", "check_against_measurements": "This method missed its check: for six elements, differences between mean shifts were 0.32 V off, where 0.25 was allowed and predicting no change gives 0.44. That supports a large change's direction, and not its size. The other quantities are unchecked. No measured shift was compared for Ba.", "limits": "There is no silicon channel, gate metal or fixed charge, and the layer was put at the interface by hand. The potentials have no explicit long-range electrostatics. PET-MAD's energies favour large dipoles more than r²SCAN's do, so it probably exaggerates differences between layers. The slab's free faces can set its gap. The melt's height is fixed by an assumed volume for each oxide, which the added thickness mostly repeats.", "note": "This is one small glass. Its step scatters from glass to glass by 0.6 to 1.2 V, depending on the layer, so only the mean of many is a prediction. A state's shares are as the DFT code divides it among the atoms, and another division would give other shares.", "zero_of_the_shifts": "The blank only adds HfO₂ to HfO₂, which should shift nothing, yet its vacuum step lies 0.26 ± 0.05 V from that of the stack with no layer, for an unknown cause. So the zero of these shifts is unsure by about that much, and those from the blank were mostly more negative than the measured ones.", "threshold_shift_of_all_cells_V": {"mean": -0.731, "standard_error": 0.082, "cells": 128, "mean_from_the_stack_with_no_layer": -0.466}, "r2SCAN": {"vacuum_step_hafnia_less_silica_eV": 0.352, "slab_gap_eV": 3.402, "highest_filled_state_shares": {"O": 0.95, "Si": 0.0, "Hf": 0.05, "Ba": 0.0, "Ta": 0.0}, "lowest_empty_state_shares": {"O": 0.67, "Si": 0.28, "Hf": 0.0, "Ba": 0.03, "Ta": 0.02}, "threshold_shift_V": -1.643, "largest_force_left_eV_per_angstrom": 0.096, "dopants": {"Ba": {"effective_coordination_number": 4.65, "oxygen_bond_angstrom": 2.647, "share_of_its_oxygens_on_Si": 0.53, "share_of_its_oxygens_on_Hf": 0.41}, "Ta": {"effective_coordination_number": 5.03, "oxygen_bond_angstrom": 1.94, "share_of_its_oxygens_on_Si": 0.11, "share_of_its_oxygens_on_Hf": 0.72}}, "Si_O_Si_bridges": 44, "oxygens_on_one_Si": 8, "O_O_bonds": 0}, "structure_from_the_learned_potentials": {"cell_angstrom": [10.5, 10.5, 30.0], "elements": "O Si O Si O O O Si Si Si Si O O O O O O O Si O O O O O O O O Si Si O O O Si Si Si Si O O O O O Si O Si Si O O Si O O O Si Si Si O O Si O O O O O O O O O O Si Si O O Si O O O Hf Hf O O O O Hf Hf O O Hf O O O Hf Hf O Hf O O O O O O Hf Hf Hf O Hf Hf O O O O O O O O O Hf Hf Hf O O O O Hf Hf O O O Hf O O Hf O Hf Hf O Hf O O O O Hf O O O O O Ba O Ba O O O Ta Ba Ba O O O O O Ta O Ta O O O Ta", "tags": "0001110010001000011100110010001011000011000011100001111111001111101111101221112211222212211111211122221112111111111222212222221111212121221222221111111111111111111111", "positions_angstrom": [[5.39, 8.342, 5.93], [2.246, 3.444, 6.013], [2.34, 6.485, 7.998], [3.471, 8.977, 11.065], [8.872, 5.224, 10.511], [9.131, 7.519, 8.83], [1.194, 2.421, 5.296], [0.856, 8.887, 6.512], [8.974, 3.997, 9.444], [4.861, 2.137, 6.628], [2.404, 6.354, 6.368], [0.125, 1.775, 7.621], [7.339, 8.678, 9.827], [1.341, 10.381, 6.074], [5.27, 7.155, 8.245], [6.27, 3.005, 6.64], [5.158, 4.375, 8.488], [3.719, 3.621, 10.377], [1.738, 1.351, 11.385], [3.459, 8.032, 12.412], [3.773, 2.955, 5.721], [7.704, 4.504, 8.524], [9.477, 9.611, 13.036], [1.492, 4.586, 17.427], [3.962, 6.274, 6.0], [1.108, 8.76, 8.109], [2.508, 8.233, 10.04], [6.443, 4.4, 7.493], [5.823, 9.786, 6.543], [7.312, 9.922, 5.954], [7.969, 0.866, 11.752], [1.628, 7.661, 5.773], [9.289, 0.733, 12.764], [7.365, 2.261, 11.083], [0.986, 2.712, 8.601], [5.941, 8.342, 9.101], [6.418, 5.698, 6.501], [5.719, 9.681, 8.172], [2.794, 0.013, 11.406], [0.941, 7.904, 12.372], [4.353, 1.982, 8.179], [0.433, 1.247, 6.117], [5.031, 0.62, 6.07], [8.786, 10.09, 6.507], [10.069, 8.612, 11.92], [4.947, 8.751, 10.408], [9.072, 7.343, 11.614], [1.553, 7.498, 9.011], [9.752, 8.802, 6.244], [9.444, 0.815, 5.655], [1.853, 4.984, 5.678], [3.291, 4.007, 11.901], [9.516, 6.656, 10.175], [2.266, 6.916, 12.754], [0.264, 1.104, 12.098], [2.329, 2.643, 12.235], [6.228, 9.42, 16.279], [5.991, 2.221, 10.176], [0.121, 3.906, 9.248], [8.699, 10.322, 8.122], [9.903, 9.403, 10.449], [4.412, 4.047, 13.02], [2.454, 0.556, 17.313], [0.6, 6.588, 9.947], [1.546, 1.791, 9.829], [2.088, 3.343, 7.612], [2.426, 5.45, 11.946], [8.807, 9.105, 9.248], [4.805, 3.024, 9.356], [8.578, 2.58, 10.043], [7.145, 3.283, 12.27], [5.295, 6.881, 6.643], [4.396, 0.057, 18.824], [7.787, 0.617, 24.7], [7.459, 9.367, 22.887], [7.57, 4.161, 18.175], [0.433, 0.992, 17.102], [5.992, 2.459, 18.675], [10.228, 0.622, 24.649], [4.93, 9.374, 22.69], [1.274, 7.346, 17.536], [2.091, 4.203, 19.435], [1.096, 4.117, 23.176], [2.536, 4.116, 24.702], [4.977, 7.622, 24.649], [8.932, 5.867, 24.276], [6.103, 4.05, 21.075], [7.787, 4.117, 24.704], [2.209, 2.367, 22.888], [10.083, 2.198, 20.552], [7.459, 0.891, 18.833], [6.187, 5.603, 18.904], [4.451, 1.526, 17.433], [6.199, 0.846, 20.986], [2.537, 0.616, 24.702], [9.209, 4.347, 14.29], [8.836, 1.508, 14.112], [0.874, 0.604, 21.087], [7.459, 2.369, 22.888], [3.681, 5.867, 24.277], [3.682, 9.366, 24.275], [6.346, 4.119, 23.177], [3.35, 2.495, 18.942], [7.256, 7.542, 19.018], [9.909, 9.255, 20.624], [2.209, 9.367, 22.887], [3.142, 6.114, 19.465], [5.773, 7.576, 20.75], [3.193, 8.759, 19.882], [0.875, 3.753, 20.927], [7.682, 9.2, 15.43], [8.465, 2.93, 19.462], [3.608, 4.101, 20.804], [8.946, 1.049, 17.409], [4.808, 2.395, 20.589], [1.095, 0.617, 23.176], [8.933, 2.368, 24.277], [10.228, 4.123, 24.646], [10.182, 2.374, 22.692], [4.182, 2.462, 15.768], [7.787, 7.617, 24.701], [1.096, 7.618, 23.174], [8.932, 9.367, 24.276], [2.536, 7.616, 24.7], [10.18, 9.376, 22.69], [10.18, 5.876, 22.69], [5.057, 9.625, 20.499], [0.908, 7.787, 21.062], [8.918, 0.48, 20.238], [4.957, 5.646, 20.55], [2.209, 5.866, 22.887], [2.357, 0.392, 19.508], [6.346, 7.617, 23.176], [9.727, 6.853, 15.97], [6.346, 0.617, 23.175], [0.555, 5.847, 19.393], [7.459, 5.866, 22.89], [10.228, 7.622, 24.646], [9.479, 4.098, 17.093], [3.682, 2.366, 24.278], [4.931, 2.373, 22.693], [4.977, 4.121, 24.648], [4.977, 0.619, 24.648], [4.93, 5.876, 22.692], [0.796, 1.937, 18.913], [7.31, 5.516, 13.062], [0.266, 9.756, 15.948], [2.348, 4.025, 14.997], [6.164, 8.124, 17.245], [3.608, 0.743, 21.049], [5.044, 9.679, 15.227], [9.29, 8.647, 16.255], [5.694, 1.68, 14.02], [2.8, 8.649, 15.768], [8.581, 7.874, 20.483], [0.838, 9.434, 19.074], [7.281, 3.337, 16.232], [8.584, 5.971, 18.335], [0.388, 2.342, 15.702], [1.795, 7.56, 19.415], [6.756, 9.546, 19.35], [9.036, 3.015, 15.462], [8.869, 8.652, 18.0], [6.316, 0.419, 17.023], [2.253, 6.608, 14.304], [10.472, 5.772, 17.583]]}, "structure_after_r2SCAN": {"cell_angstrom": [10.5, 10.5, 30.0], "elements": "O Si O Si O O O Si Si Si Si O O O O O O O Si O O O O O O O O Si Si O O O Si Si Si Si O O O O O Si O Si Si O O Si O O O Si Si Si O O Si O O O O O O O O O O Si Si O O Si O O O Hf Hf O O O O Hf Hf O O Hf O O O Hf Hf O Hf O O O O O O Hf Hf Hf O Hf Hf O O O O O O O O O Hf Hf Hf O O O O Hf Hf O O O Hf O O Hf O Hf Hf O Hf O O O O Hf O O O O O Ba O Ba O O O Ta Ba Ba O O O O O Ta O Ta O O O Ta", "tags": "0001110010001000011100110010001011000011000011100001111111001111101111101221112211222212211111211122221112111111111222212222221111212121221222221111111111111111111111", "positions_angstrom": [[5.39, 8.342, 5.93], [2.246, 3.444, 6.013], [2.34, 6.485, 7.998], [3.468, 8.987, 11.049], [8.885, 5.22, 10.498], [9.123, 7.521, 8.818], [1.194, 2.421, 5.296], [0.856, 8.887, 6.512], [8.976, 3.996, 9.444], [4.861, 2.137, 6.628], [2.404, 6.354, 6.368], [0.125, 1.775, 7.621], [7.335, 8.678, 9.821], [1.341, 10.381, 6.074], [5.27, 7.155, 8.245], [6.27, 3.005, 6.64], [5.158, 4.375, 8.488], [3.649, 3.617, 10.303], [1.718, 1.336, 11.353], [3.443, 8.05, 12.393], [3.773, 2.955, 5.721], [7.704, 4.504, 8.524], [9.46, 9.592, 13.024], [1.567, 4.772, 17.216], [3.962, 6.274, 6.0], [1.108, 8.76, 8.109], [2.512, 8.232, 10.024], [6.443, 4.4, 7.493], [5.823, 9.786, 6.543], [7.312, 9.922, 5.954], [7.963, 0.891, 11.736], [1.628, 7.661, 5.773], [9.278, 0.725, 12.743], [7.39, 2.311, 11.086], [0.986, 2.712, 8.601], [5.941, 8.342, 9.101], [6.418, 5.698, 6.501], [5.719, 9.681, 8.172], [2.79, 0.013, 11.377], [0.946, 7.917, 12.334], [4.353, 1.982, 8.179], [0.433, 1.247, 6.117], [5.031, 0.62, 6.07], [8.786, 10.09, 6.507], [10.068, 8.614, 11.898], [4.94, 8.762, 10.388], [9.08, 7.344, 11.598], [1.553, 7.498, 9.011], [9.752, 8.802, 6.244], [9.444, 0.815, 5.655], [1.853, 4.984, 5.678], [3.253, 4.001, 11.836], [9.509, 6.651, 10.168], [2.264, 6.912, 12.711], [0.257, 1.056, 12.062], [2.269, 2.653, 12.166], [6.22, 9.578, 16.064], [5.978, 2.267, 10.217], [0.121, 3.906, 9.248], [8.699, 10.322, 8.122], [9.897, 9.413, 10.435], [4.386, 3.996, 12.924], [2.502, 0.645, 17.157], [0.591, 6.588, 9.923], [1.537, 1.756, 9.791], [2.088, 3.343, 7.612], [2.415, 5.466, 11.878], [8.803, 9.102, 9.247], [4.798, 3.027, 9.361], [8.573, 2.565, 9.994], [7.254, 3.38, 12.236], [5.295, 6.881, 6.643], [4.486, 0.222, 18.644], [7.861, 0.807, 24.484], [7.533, 9.557, 22.671], [7.613, 4.33, 17.99], [0.439, 0.875, 17.106], [6.029, 2.646, 18.443], [10.302, 0.812, 24.433], [5.004, 9.563, 22.475], [1.26, 7.535, 17.314], [2.137, 4.365, 19.212], [1.17, 4.307, 22.96], [2.61, 4.306, 24.486], [5.051, 7.812, 24.433], [9.007, 6.057, 24.06], [6.156, 4.243, 20.853], [7.861, 4.307, 24.488], [2.284, 2.557, 22.672], [10.127, 2.396, 20.349], [7.466, 1.068, 18.65], [6.233, 5.782, 18.687], [4.463, 1.647, 17.241], [6.29, 1.036, 20.738], [2.611, 0.806, 24.486], [9.624, 4.168, 14.241], [8.868, 1.482, 14.094], [0.936, 0.775, 20.886], [7.533, 2.558, 22.672], [3.755, 6.056, 24.061], [3.756, 9.555, 24.06], [6.42, 4.308, 22.961], [3.379, 2.616, 18.763], [7.302, 7.719, 18.762], [9.976, 9.452, 20.432], [2.283, 9.557, 22.671], [3.177, 6.316, 19.248], [5.836, 7.756, 20.525], [3.212, 8.964, 19.666], [0.929, 3.944, 20.701], [7.6, 9.317, 15.129], [8.487, 3.119, 19.312], [3.667, 4.289, 20.553], [8.933, 1.36, 17.145], [4.879, 2.585, 20.382], [1.17, 0.807, 22.96], [9.007, 2.558, 24.061], [10.302, 4.312, 24.43], [10.256, 2.564, 22.476], [4.175, 2.593, 15.596], [7.862, 7.807, 24.485], [1.171, 7.807, 22.958], [9.006, 9.557, 24.06], [2.611, 7.806, 24.484], [10.255, 9.566, 22.474], [10.254, 6.066, 22.474], [5.127, 9.788, 20.297], [0.97, 7.989, 20.818], [9.009, 0.655, 19.945], [5.012, 5.834, 20.337], [2.283, 6.056, 22.671], [2.438, 0.576, 19.36], [6.42, 7.807, 22.96], [9.691, 6.912, 15.663], [6.42, 0.806, 22.959], [0.585, 6.021, 19.164], [7.534, 6.056, 22.674], [10.302, 7.812, 24.43], [9.572, 4.188, 17.025], [3.756, 2.556, 24.062], [5.006, 2.563, 22.477], [5.051, 4.311, 24.432], [5.052, 0.809, 24.432], [5.004, 6.066, 22.476], [0.838, 2.093, 18.735], [7.69, 5.483, 13.468], [0.242, 9.838, 15.704], [2.238, 4.013, 14.841], [6.157, 8.275, 17.024], [3.703, 0.916, 20.874], [4.989, 9.874, 15.074], [9.252, 8.728, 15.869], [5.757, 1.832, 13.936], [2.771, 8.807, 15.513], [8.667, 8.079, 20.176], [0.826, 9.675, 18.802], [7.383, 3.601, 15.987], [8.619, 6.156, 18.065], [0.509, 2.252, 15.716], [1.836, 7.737, 19.174], [6.82, 9.71, 19.13], [9.19, 2.928, 15.495], [8.848, 8.832, 17.605], [6.365, 0.573, 16.805], [2.246, 6.61, 14.254], [10.509, 5.92, 17.36]]}, "run_times": ["melt and quench of 2 cells with the learned potential PET-MAD, 64 runs (166 atoms): 1,967 to 9,373 s each on 4 vCPUs (AMD EPYC, Intel Xeon).", "r²SCAN relaxation, 128 runs (166 atoms): 128 to 1,095 s each on 16 vCPUs (AMD EPYC, Intel Xeon).", "HSE06 single point, 4 runs (166 atoms): 546 to 1,048 s each on 16 vCPUs (AMD EPYC, Intel Xeon)."]}